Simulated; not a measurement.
{"formula": "VRhSn", "space_group": "F-43m", "property": "orbital make-up of the electronic states", "method": {"name": "r²SCAN, with Löwdin's projections of the states", "program": "our DFT code", "known_error": "In our tests on 61 crystals, our DFT code and VASP agreed within 0.05 eV on a centre and 1 point on a share nine times in ten, but another choice of orbitals often changes a share by 10 to 60% of itself, and typically moves a centre by 0.1 eV, or by 0.3 for an early metal's d and 0.7 for a metal's p."}, "notes": ["Our DFT code projects the states on free atoms' orbitals, made orthogonal by Löwdin's method, and our own script averages over energy, so counts and shares are approximate.", "A shell's centre is the mean energy of the middle 80% of its filled states, over all its element's atoms, and its marks are the means around their 10% and 90% points. Its count includes its share of the bonds, so a formally empty shell has one too.", "Energies are from the valence-band top, and states are counted down to −12 eV, or −17 for V 3d, Sn 5s and Sn 5p. A shell may have gaps between its marks, so its centre is a mean and needn't be a level. Weight in a distant band can pull a mark far out, and the centre too.", "The shares of the highest filled and the lowest empty state are means over any states that are degenerate with them. Those within 0.3 eV can differ, since a flatter band nearby can outweigh that state.", "The rest of the states lies in shells that aren't named, such as most elements' outer s, or in no orbital, as between the atoms. Most metals' empty p shells aren't projected on, so their neighbours' counts and shares take in part of that weight.", "These states are calculated without spin–orbit coupling, which would split Sn 5p.", "The remaining notes are on the crystal's structure and ground state.", "In an intermetallic compound, boride, carbide or silicide of a transition metal, the gap in r²SCAN can be too wide as well as too narrow."], "structure": {"cell": {"a": 6.015}, "sites": [["V", "4a", 0, 0, 0], ["Rh", "4c", 0.25, 0.25, 0.25], ["Sn", "4b", 0.5, 0.5, 0.5]], "relaxed_in": "r²SCAN", "starting_structure": "a calculated one from the Open Quantum Materials Database"}, "values": {"filled_shells": {"V 3d": {"electrons_per_atom": 3.8, "centre_eV": -1.21, "lower_mark_eV": -3.7, "upper_mark_eV": -0.2}, "Rh 4d": {"electrons_per_atom": 8.3, "centre_eV": -2.84, "lower_mark_eV": -4.2, "upper_mark_eV": -1.5}, "Sn 5s": {"electrons_per_atom": 1.4, "centre_eV": -7.52, "lower_mark_eV": -8.7, "upper_mark_eV": -3.2}, "Sn 5p": {"electrons_per_atom": 2.9, "centre_eV": -2.59, "lower_mark_eV": -4.5, "upper_mark_eV": -0.3}}, "shares_within_0.3_eV_of_the_valence_band_top_percent": {"V 3d": 63, "Sn 5p": 19, "Rh 4d": 14, "the rest": 4}, "shares_within_0.3_eV_of_the_conduction_band_bottom_percent": {"V 3d": 91, "Sn 5p": 4, "Rh 4d": 3, "the rest": 2}, "shares_of_the_highest_filled_state_percent": {"Sn 5p": 56, "Rh 4d": 27, "V 3d": 12, "the rest": 4}, "shares_of_the_lowest_empty_state_percent": {"V 3d": 99, "the rest": 1}}, "ground_state": {"method": "r²SCAN", "program": "our DFT code", "energy_above_hull_meV_per_atom": 69, "magnetic_order": "none"}, "run_times": {"this_property": ["Our DFT code, r²SCAN single point with density of states (3 atoms, 9×9×9 k-mesh, 16×16×16 k-mesh for the density of states): 12 s on 4 vCPUs (AMD EPYC)."]}}